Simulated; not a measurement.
{"formula": "CaSiO3", "space_group": "C2/c", "property": "point defect", "of": {"defect": "Cl on O's site", "site": ["O", "8f", 0.2293, 0.3989, 0.3876]}, "method": {"name": "r²SCAN supercell at one k-point, searched from several starting structures in PBEsol, relaxed in VASP, given its energies by single points in our DFT code, corrected for its size, and set against HSE06's band edges", "program": "VASP 6.6.1 for the supercells' structures, with our DFT code for their energies, our DFT code for the band edges and the permittivity, and pydefect 0.10.1 for the correction", "known_error": "Twenty donors' levels were 0.15 eV from measured ones on average, but the seven deeper than 0.1 eV were 0.4 off and the worst 1.4; formation energies were 0.5 eV off for Schottky and Frenkel pairs, nearly all in halides, and a like calculation of neutral oxygen vacancies was 0.8 eV off. All those tests but the oxygen vacancies' had VASP's energies for the supercells, and not our DFT code's. The cells weren't relaxed again in our DFT code, which would usually change the energies only slightly. A capture's relaxation and emission peak are more sensitive to that."}, "notes": ["The remaining notes are on the crystal's structure and ground state.", "A real form can lie above another if it is made at high pressure or temperature. DFT can also misrank two forms, as r²SCAN puts rutile above anatase, and hcp Co above bcc.", "The gap in r²SCAN is typically 20 to 30% too narrow, by our tests."], "caution": "The crystal's structure or ground state is in some doubt; see the notes after the results.", "values": {"host_band_gap_eV": 6.54, "stable_charges": [1, -1], "transition_levels": [{"charges": "+1/-1", "above_valence_band_eV": 4.66, "below_conduction_band_eV": 1.88}], "formation_energy_with_fermi_level_at_valence_band_top_eV": {"+1": -1.86, "0": 3.28, "-1": 7.46}, "formation_energy_with_fermi_level_in_mid_gap_eV": 1.41, "growth_for_these_energies": {"favours_the_defect": "most", "chemical_potentials_from_elements_at_0_K_eV": {"Cl": -2.82, "O": -4.53}, "in_equilibrium_with": ["elemental Si", "solid SiO₂ from the Materials Project", "solid Ca₂SiO₃Cl₂ from the Materials Project"]}, "capture_of_a_carrier": {"charge_before": -1, "captures": "hole", "zero_phonon_line_eV": 4.18, "relaxation_energy_eV": 1.95, "mean_phonon_energy_meV": 62, "huang_rhys_factor": null, "classical_barrier_to_nonradiative_capture_eV": 0.64, "emission_peak_if_radiative_eV": 2.23, "emission_width_at_300_K_eV": 0.89}}, "structure": {"cell": {"a": 11.806, "b": 6.846, "c": 10.513, "beta": 111.26}, "sites": [["Ca", "4c", 0.25, 0.25, 0], ["Ca", "8f", 0.0869, 0.2407, 0.499], ["Si", "4e", 0, 0.8407, 0.25], ["Si", "8f", 0.1281, 0.4528, 0.2447], ["O", "4e", 0, 0.3581, 0.25], ["O", "8f", 0.0499, 0.0558, 0.8948], ["O", "8f", 0.1116, 0.3061, 0.7477], ["O", "8f", 0.1277, 0.4043, 0.096], ["O", "8f", 0.2293, 0.3989, 0.3876]], "relaxed_in": "r²SCAN", "starting_structure": "a measured one from the Crystallography Open Database"}, "ground_state": {"method": "r²SCAN", "program": "our DFT code", "energy_above_hull_meV_per_atom": 17, "magnetic_order": "none"}, "notes_on_the_results": {"notes": ["Charges from +1 to −1 were calculated, in a supercell of 90 atoms whose images lie 10.5 Å apart. There, at one mean-value k-point, away from Γ, VASP relaxed 13 defect structures with PBEsol, and then, with r²SCAN, the best at each charge that the defect held. A relaxation stops, often at its first step in the second functional, once it is predicted to gain under 4 meV more in the first or 8 meV in the second, and that gain is counted. One that runs out of steps may have up to 50 meV left. The size correction (after Kumagai and Oba) uses a static permittivity of 7.6 to 10.4 by axis. Of three sites it is on the one that is lowest at a charge of +1, by 0.03 and 1.60 eV in PBEsol. Its other charges were started only there, and on another site its levels may differ. Of the five sites that O has, only three were calculated.", "Aligned by the mean electrostatic potential, HSE06's valence-band top lies 0.79 eV below r²SCAN's, and its conduction-band bottom 0.30 eV above r²SCAN's, whose gap is 5.45 eV with the supercell's settings. Unless it is said below, a deep level stays put while those edges move, so its depth changes by that edge's shift.", "The formation energies and levels are from single points in our DFT code with r²SCAN, at the same k-point, on the structures that VASP relaxed: the perfect cell's and the defect's at charges of +1, 0 and −1. The elements' energies are our DFT code's too, as the chemical potentials are. The structures, the spins, the orbitals that decide which states count and the relaxation that follows a capture are VASP's. So are r²SCAN's own gap and band edges above, and the energy by which the perfect crystal traps a carrier, which therefore compares only roughly with the energies here.", "The level (+1/−1) takes more than one electron at once (negative U), and there the charge 0 lies 0.48 eV higher.", "At a charge of +1, it has 1 Si at 2.05 Å and 3 Ca at 2.58 to 2.91 Å, where O had 1 Si at 1.59 Å and 3 Ca at 2.27 to 2.65 Å. At a charge of −1, it has 3 Ca at 2.63 to 2.75 Å, 6 O at 2.79 to 3.04 Å and 3 Si at 2.97 to 3.14 Å, where O had 1 Si at 1.59 Å, 3 Ca at 2.27 to 2.65 Å and 2 O at 2.98 to 3.02 Å (of which 1 Si is now 3.58 Å away), and lies 2.2 Å off the site, and 3 O atoms have moved 0.7 to 0.8 Å away from the defect's site.", "At a charge of −1 the defect can capture a hole from the valence-band top, which frees 4.18 eV. The atoms then move, and give 1.95 eV to phonons, so the emission peaks at 2.23 eV. Of that relaxation, 0.48 eV is the correction for the cell's size, mostly for the ions' polarisation beyond it. The motion and its forces are only those within the cell. By the forces that set off that motion, the phonons' mean energy is 62 meV, and so the Huang–Rhys factor is 32. That makes the band 0.81 eV wide at half its height in the cold, and 0.89 eV at 300 K. The two states' parabolas cross 0.64 eV up, which is the classical barrier to capture without light. Any error in HSE06's gap passes into these energies. This capture is at the level (0/−1), 4.18 eV above the valence-band top and 2.36 eV below the conduction-band bottom. That isn't among the levels above, since the state at a charge of 0 misses being stable by 0.48 eV where it comes nearest. In that state, with one unpaired electron and 49% of the atoms' spin on one Si, it has 3 Ca at 2.54 to 2.69 Å, 1 Si at 2.54 Å and 5 O at 2.93 to 3.02 Å, where O had 1 Si at 1.59 Å, 3 Ca at 2.27 to 2.65 Å and 4 O at 2.58 to 3.02 Å, and lies 0.8 Å off the site. Stiff modes rule the phonons' mean energy, and far softer ones may rule the atoms' motion, so that Huang–Rhys factor can't be trusted. The hole is taken from its band's edge, though by this method it first traps itself in this crystal, by 1.05 eV, which would lower the zero-phonon line by as much. In our tests in GaN, this method's emission peaks were 0.15 to 0.9 eV too low.", "Cl₂ and O₂ are taken as no richer than at 1000 K and 1 bar, and all else is at 0 K. With the Fermi level less than 1.86 eV above the valence-band top its energy is below zero, so it would form until it had pushed the Fermi level back. The supercell's shape and volume were held, and the strain around this Cl reaches its images, so the formation energies may be too high or too low.", "At a charge of −1 it has moved so far that it is really an interstitial beside a vacancy. Only the nearest neighbours are listed, so longer bonds may be left out. HSE06 often makes so wide a gap too narrow, by a few tenths of an eV or, in the widest, by over 2 eV, so levels may lie further from one edge or both than is given, and one just inside the true gap may be missed. The edges' error also passes into the formation energies of charged states, and of those with a shallow or localised carrier.", "The remaining notes are on the crystal's structure and ground state.", "The crystal lies 17 meV per atom above another structure of this formula, a measured one (COD 9005777) in space group P-1."]}, "run_times": {"this_property": ["Our DFT code, r²SCAN single point, 5 runs: from 11 s (30 atoms, 24 k-points) to 73 s (90 atoms, 1 k-point, spin-polarised) on 4 vCPUs, summing to 3.4 min.", "Our DFT code, HSE06 single point with band energies (30 atoms, 15 k-points, bands at 1 k-point): 64 s on 16 vCPUs (AMD EPYC).", "Our DFT code, r²SCAN single point with band energies (30 atoms, 63 k-points, bands at 4 k-points): 11 s on 16 vCPUs (AMD EPYC).", "Our DFT code, r²SCAN DFPT Γ-point phonons, permittivity and Born charges with their ground state (30 atoms, 24 k-points, further k-points of its own for the field's response): 6 s on one H100 GPU.", "pydefect, finite-size charge corrections, 14 runs: 2 to 3 s each on 4 vCPUs (AMD EPYC), summing to 31 s.", "Its runs, timed or not, include those on the perfect crystal, and any on an element, but not those behind its hull of competing phases."]}}